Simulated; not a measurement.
{"reaction": "BH2(OMe) → BH3 + HCHO", "what": "β-Hydride elimination from OMe in methoxyborane, in the gas", "ligands": {"OMe": "methoxo"}, "about": "Each species is calculated as one uncharged molecule in vacuum, in its lowest form found, whatever its form in a real solid, liquid or vapour. Molecules are chosen to fill series, and some have never been made.", "series": ["β-Hydride elimination from OMe in MH2(OMe), in the gas", "β-Hydride elimination from X in BH2X, in the gas", "β-Hydride elimination from OMe in B(OMe)Z2, in the gas"], "method": {"program": "The DFT code, in Gaussian basis sets, with all electrons and scalar relativity (X2C).", "structures": "Shapes, conformers and spins were searched with the learned potential OrbMol-v2. The lowest few of each spin were then relaxed in PBE0-D3(BJ), which also gave the harmonic vibrations. That used x2c-TZVPPall on C and H, and the energies' basis on other atoms.", "energies": "Single points on those structures, each with a search for lower electronic states, in x2c-TZVPPall (quadruple zeta from K on) with added diffuse functions, and with no counterpoise correction. Open shells are unrestricted, and so is a singlet where that lowers it. Each species has the spin that is lowest in ωB97M-V, which is the main method. ωB97M(2) is a double hybrid.", "CCSD(T)": "On restricted Hartree–Fock orbitals, in x2c-TZVPPall, plus MP2's change on going to x2c-QZVPPall with added diffuse functions. Hf to Hg instead have cc-pwCVTZ-PP and cc-pwCVQZ-PP, with core potentials. The valence is correlated, with any shells just under it, and the rest is frozen. It isn't extrapolated to a complete basis.", "thermal_terms": "An ideal gas at 1 bar, of rigid rotors with PBE0-D3(BJ)'s unscaled harmonic vibrations. The entropy of modes under about 100 cm⁻¹ is damped by Grimme's formula. Only one conformer counts, so entropies and free energies of floppy molecules are rough. All the methods share these terms, and the spin–orbit shift.", "charges_and_bond_orders": "Intrinsic charges and spin populations come from the DFT code's own form of intrinsic atomic orbitals, and bond orders are Wiberg–Mayer indices in similar orbitals.", "spin_orbit_coupling": "Only degenerate radicals' first-order lowering is counted, from their PBE0 orbitals, or for a free atom from the DFT code's built-in PBE atom."}, "check_against_measurements": "This kind of step is unchecked, as the check had no such case. On 16 measured enthalpies of reductive elimination (of H2, CH4, SiH4 or a halogen, mostly from groups 13 and 14), ωB97M-V is off by a mean of 11 kJ/mol (3.7%), and passes the marks that were set beforehand.", "check_of_the_search": "Of 139 random reactions that were searched again, with 2.5 times the effort and other random starts, 0 of 263 species and 2 of 32 saddles came out over 4 kJ/mol lower. The largest fall in a barrier was 41 kJ/mol (13%). The reaction enthalpies moved by a mean of 0.1 kJ/mol (0.04%). That leaves out 1 whose repeat hadn't ended.", "products_less_reactants": {"enthalpy_at_298_K_kJ_per_mol": {"ωB97M-V": 241.4, "PBE0-D3(BJ)": 252.4, "r²SCAN-D4": 249.2, "ωB97M(2)": 239.9, "CCSD(T)": 236.9}, "agreement": "The 5 values agree on its sign. They span 16 kJ/mol, or 6% of ωB97M-V's.", "its_parts_kJ_per_mol": {"ωB97M-V electronic energy": 263.7, "spin–orbit shift": 0.0, "PBE0-D3(BJ) zero-point energy": -28.7, "heating to 298 K": 6.4}, "PBE0-D3(BJ)_entropy_at_298_K_J_per_mol_K": 139, "ωB97M-V_Gibbs_energy_at_1_bar_kJ_per_mol": {"298 K": 200, "500 K": 171, "700 K": 143}, "D3(BJ)_dispersion's_part_of_PBE0's_value_kJ_per_mol": 3.6}, "barrier": {"path": "One step, in the reactant's spin, in which a hydrogen moves from the ligand's β carbon to the centre, through a four-membered ring. No other mechanism was searched, and one may be faster.", "search": "It's the lowest found in 16 tries with the learned potential OrbMol-v2, refined in ωB97M-V. It was followed downhill to both sides in ωB97M-V too.", "check_against_measurements": "This reaction counts as unchecked, as the check had too few cases like it. A check on 9 measured activation energies (of β-hydride elimination from alkyls of B, Al and Ga, and of the decay of SiH4, Si2H6 and GeH4) missed its marks, as only 5 gave a saddle in PBE0. With ωB97M-V added for such saddles, 9 of the same cases give one, and ωB97M-V is off by a mean of 10 kJ/mol (6.3%), and most on Si2H6, whose saddle lies under its products. Its changes between like molecules are 83% off, and too few are clear for a verdict.", "notes": ["PBE0-D3(BJ) gave no saddle here that could be followed down to both sides, so for this barrier the structures and vibrations of the saddle and the reactants are ωB97M-V's.", "In enthalpy the saddle lies below the separate products, so parting those takes more than this barrier."], "from_the_separate_reactants_to_the_saddle_without_tunnelling": {"enthalpy_at_298_K_kJ_per_mol": {"ωB97M-V": 235.2, "PBE0-D3(BJ)": 236.1, "r²SCAN-D4": 229.7, "ωB97M(2)": 237.1, "CCSD(T)": 238.6}, "agreement": "The 5 values agree on its sign. They span 9 kJ/mol, or 4% of ωB97M-V's.", "its_parts_kJ_per_mol": {"ωB97M-V electronic energy": 250.2, "spin–orbit shift": 0.0, "ωB97M-V zero-point energy": -15.6, "heating to 298 K": 0.6}, "ωB97M-V_entropy_at_298_K_J_per_mol_K": 11, "ωB97M-V_Gibbs_energy_at_1_bar_kJ_per_mol": {"298 K": 232, "500 K": 229, "700 K": 227}, "D3(BJ)_dispersion's_part_of_PBE0's_value_kJ_per_mol": -1.0}, "saddle_in_ωB97M-V_with_PBE0's_charges_and_orders": {"imaginary_wavenumber_cm⁻¹": 322, "breaking": [{"bond": "C–H", "length_Å": 2.175, "order": 0.04}, {"bond": "B–O", "length_Å": 1.878, "order": 0.39}], "forming": [{"bond": "B–H", "length_Å": 1.213, "order": 0.91}], "moving_hydrogen's_intrinsic_charge_e": 0.01, "centre's_intrinsic_charge_e": -0.23, "atoms_Å": "B 0.000 0.000 0.000; H -0.930 0.450 0.585; H 0.079 -0.001 -1.185; C 2.045 0.607 0.608; O 1.148 1.422 0.436; H 2.496 0.467 1.599; H 2.472 0.044 -0.231; H 0.514 -0.936 0.575"}}, "rates": {"method": "Transition-state theory for this one path, with no tunnelling or recrossing. It's capped where the step or its reverse would outrun the collisions of hard spheres 5 Å across. It's the forward rate alone, in the high-pressure limit, so a small molecule at a reactor's pressure can be far slower, and a surface far faster. The rates aren't checked against measurements, and an error of 10 kJ/mol changes one 8-fold at 300 °C. The methods share their entropies, whose error can be tenfold too, and isn't in the spread.", "200 °C": {"log10_of_the_rate_per_s": {"ωB97M-V": -12.4, "PBE0-D3(BJ)": -12.5, "r²SCAN-D4": -11.8, "ωB97M(2)": -12.6, "CCSD(T)": -12.7}, "spread_across_methods_in_powers_of_ten": 1.0, "in_ωB97M-V": {"set_by": "the saddle", "ΔH_kJ_per_mol": 236, "log10_of_the_prefactor_of_exp(−ΔH/RT)_per_s": 13.6}}, "300 °C": {"log10_of_the_rate_per_s": {"ωB97M-V": -7.8, "PBE0-D3(BJ)": -7.8, "r²SCAN-D4": -7.3, "ωB97M(2)": -7.9, "CCSD(T)": -8.1}, "spread_across_methods_in_powers_of_ten": 0.8, "in_ωB97M-V": {"set_by": "the saddle", "ΔH_kJ_per_mol": 236, "log10_of_the_prefactor_of_exp(−ΔH/RT)_per_s": 13.7}}, "400 °C": {"log10_of_the_rate_per_s": {"ωB97M-V": -4.5, "PBE0-D3(BJ)": -4.6, "r²SCAN-D4": -4.1, "ωB97M(2)": -4.6, "CCSD(T)": -4.8}, "spread_across_methods_in_powers_of_ten": 0.7, "in_ωB97M-V": {"set_by": "the saddle", "ΔH_kJ_per_mol": 235, "log10_of_the_prefactor_of_exp(−ΔH/RT)_per_s": 13.8}}}, "species": [{"species": "BH2(OMe)", "name": "methoxyborane", "formula": "CH5BO", "spin": "singlet", "starts_relaxed": {"by the learned potential": 24, "by DFT, until clearly higher": 3}, "in_PBE0-D3(BJ)": {"bonds_to_the_centre": [{"ligand": "H", "count": 2, "distances_Å": {"B–H": 1.203}, "bond_order": 0.97, "relaxed_force_constant_N_per_m": 357, "ligand's_intrinsic_charge_e": -0.03}, {"ligand": "OMe", "count": 1, "distances_Å": {"B–O": 1.339}, "bond_order": 1.3, "relaxed_force_constant_N_per_m": 708, "ligand's_intrinsic_charge_e": -0.14}], "angles_degrees": {"H–B–H": [123], "H–B–O": [117, 120]}, "centre's_charge_e": {"intrinsic": 0.15, "Bader": 2.05}, "dipole_moment_D": 1.63, "highest_filled_level_eV": -8.62, "orbital_gap_eV": 8.11, "zero_point_energy_kJ_per_mol": 167.5, "entropy_at_298_K_J_per_mol_K": 268, "strongest_harmonic_infrared_bands_[cm⁻¹,km/mol]": [[1029, 63], [1401, 213], [1505, 48], [2541, 109], [2649, 173]], "atoms_Å": "B 0.000 0.000 0.000; H -0.462 -0.910 0.636; H -0.635 0.623 -0.799; C 2.130 -0.301 1.086; O 1.279 0.359 0.170; H 2.494 0.426 1.814; H 2.982 -0.710 0.542; H 1.605 -1.107 1.604"}}, {"species": "BH3", "name": "borane", "formula": "H3B", "spin": "singlet", "starts_relaxed": {"by the learned potential": 16, "by DFT, until clearly higher": 3}, "in_PBE0-D3(BJ)": {"bonds_to_the_centre": [{"ligand": "H", "count": 3, "distances_Å": {"B–H": 1.193}, "bond_order": 1.0, "relaxed_force_constant_N_per_m": 381, "ligand's_intrinsic_charge_e": 0.03}], "angles_degrees": {"H–B–H": [120]}, "centre's_charge_e": {"intrinsic": -0.08, "Bader": 1.89}, "dipole_moment_D": 0.0, "highest_filled_level_eV": -9.92, "orbital_gap_eV": 7.94, "zero_point_energy_kJ_per_mol": 68.6, "entropy_at_298_K_J_per_mol_K": 188, "strongest_harmonic_infrared_bands_[cm⁻¹,km/mol]": [[1148, 78], [1192, 23], [2695, 246]], "atoms_Å": "B 0.000 0.000 0.000; H 0.316 -0.720 -0.897; H -0.012 1.182 -0.160; H -0.305 -0.462 1.056"}}, {"species": "HCHO", "name": "formaldehyde", "formula": "CH2O", "smiles": "C=O", "spin": "singlet"}], "run_times": ["search over shapes, conformers and spins, with the learned potential OrbMol-v2, 3 runs (4 to 8 atoms): 12 to 17 s each on 4 vCPUs (AMD EPYC, Intel Xeon).", "PBE0-D3(BJ) relaxations and vibrations, in the DFT code, 3 runs (4 to 8 atoms): 7 to 67 s each on 4 vCPUs (AMD EPYC).", "single points in four functionals, with PBE0's charges and bond orders, in the DFT code, 5 runs (4 to 8 atoms): 11 to 43 s each on 4 vCPUs (AMD EPYC).", "CCSD(T) in a triple-zeta basis, and MP2 in a quadruple-zeta one, in the DFT code, 3 runs (8 atoms): 12 to 14 s each on 8 vCPUs (AMD EPYC).", "CCSD(T) in a triple-zeta basis, and MP2 in a quadruple-zeta one, in the DFT code, 2 runs (4 atoms): 3 to 4 s each on 4 vCPUs (AMD EPYC).", "search for the saddle point, with the learned potential OrbMol-v2 (8 atoms): 82 s on 4 vCPUs (AMD EPYC).", "PBE0-D3(BJ) saddle search and vibrations, in the DFT code (8 atoms): 20 s on 4 vCPUs (AMD EPYC).", "ωB97M-V saddle search, relaxations and vibrations, in the DFT code (8 atoms): 362 s on 4 vCPUs (AMD EPYC)."]}